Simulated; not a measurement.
{"formula": "Zr2PdSb", "space_group": "P2_1/m", "property": "Bader charges", "method": {"name": "r²SCAN, with Bader's analysis of the density", "program": "our DFT code", "known_error": "In our tests on over 100 crystals, our DFT code's and VASP's mean charges of an element differed by 0.01 e in the median, and by about 0.3 e at most, in perchlorates, where our DFT code's match a calculation with all the electrons."}, "notes": ["Sites are numbered by element in the order of the structure's list, and are given only where an element's atoms differ by 0.05 e or more.", "A Bader charge is not an oxidation state: in a salt it's usually smaller, and in an alloy it also counts how the atoms share the space.", "Our own script averages the atoms' charges, and gives any maximum of the density on a bond between two like atoms of a non-metal or metalloid to those atoms.", "Electrons between the atoms, as in an electride, count as an atom's unless the density has a maximum there.", "The values leave out spin–orbit coupling."], "structure": {"cell": {"a": 5.645, "b": 4.046, "c": 7.958, "beta": 111.11}, "sites": [["Zr", "2e", 0.1957, 0.25, 0.4321], ["Zr", "2e", 0.2227, 0.25, 0.9203], ["Pd", "2e", 0.6773, 0.25, 0.3099], ["Sb", "2e", 0.6696, 0.25, 0.795]], "relaxed_in": "r²SCAN", "starting_structure": "a calculated one from the Alexandria database"}, "values": {"mean_charges_e": {"Zr": 1.51, "Pd": -1.7, "Sb": -1.32}, "charges_of_unlike_sites_e": {"Zr1": 1.59, "Zr2": 1.43}, "mean_basin_volumes_Å3": {"Zr": 15.9, "Pd": 24.6, "Sb": 28.4}}, "ground_state": {"method": "r²SCAN", "program": "our DFT code", "energy_above_hull_meV_per_atom": 93, "magnetic_order": "none"}, "run_times": {"this_property": ["Our DFT code, r²SCAN single point with Bader charges (8 atoms, 560 k-points): 8 s on 16 vCPUs (AMD EPYC)."]}}